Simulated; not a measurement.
{"formula": "Mg6Zn5Ga", "space_group": "Cmmm", "property": "optical response and colour of a metal", "method": {"name": "r²SCAN", "program": "dft", "known_error": "In our tests on 21 metals, its reflectance near 633 nm missed the measured one by 4 percentage points in the median, but by 19 to 28 in copper, TiN and AuAl₂, and in an earlier test by 38 in VN."}, "notes": ["The spectrum is that of independent particles, without local fields or spin–orbit coupling. The free electrons' damping isn't calculated, but taken as 0.1 eV. The transitions between bands are smeared by 0.1 eV, and their lifetimes, which would smooth peaks and dips, are left out.", "A reflectance is a flat surface's at normal incidence, and the colour is that of its mirror reflection in daylight. They and ε are means over polarisations. The film is free-standing and has that mean ε, and the sunlight is AM1.5G. The sphere is far smaller than the wavelength, and a value for a range is a mean over photon energy. The dip is the lowest clear local minimum from 390 to 750 nm, and its place is only rough.", "The lowest plasmon is taken as the first energy at which ε₁ rises through zero with an ε₂ under 2, or under 5 if that zero is sharp. The strongest peak of energy loss can lie far higher. Over 8 eV ε₁ often grazes zero, so the plasmon can be many eV wide, and another zero could have counted. Its energy hasn't been tested against measurement."], "values": {"unscreened_plasma_energy_of_free_electrons_eV": 8.19, "least_unscreened_plasma_energy_over_polarisations_eV": 8.11, "polarisation_of_plasmon_and_onset": "none, as they are those of the mean ε", "lowest_plasmon_eV": 12.06, "interband_onset_eV": null, "reflectance_percent": {"450 nm": 76, "550 nm": 76, "633 nm": 90, "650 nm": 91}, "permittivity_at_633_nm": {"ε1": -26, "ε2": 7.7}, "dip_in_reflectance": {"wavelength_nm": 510, "reflectance_percent": 70}, "interband_ε2": {"0.5 eV": 119, "0.75 eV": 91, "1 eV": 59, "1.25 eV": 24, "1.5 eV": 13, "2 eV": 6.7, "3 eV": 9.6, "5 eV": 1.4}, "plasmonic_quality_−ε1/ε2_at_633_nm": 3.4, "colour_CIELAB": {"L*": 91, "a*": 9, "b*": 3, "C*": 9}, "sunlight_absorbed_by_an_opaque_piece_percent": 13, "daylight_through_a_10_nm_film_percent": 27, "width_of_hyperbolic_range_eV": 0.0, "absorption_of_a_small_sphere_in_water_um2_per_um3": {"400 to 700 nm": 9.1, "700 to 1350 nm": 0.82}, "mean_interband_ε2_from_800_to_2500_nm": 58}, "structure": {"cell": {"a": 4.598, "b": 13.807, "c": 6.645}, "sites": [["Mg", "4k", 0, 0, 0.2484], ["Mg", "8n", 0, 0.3323, 0.2471], ["Zn", "2b", 0.5, 0, 0], ["Zn", "4i", 0, 0.1657, 0], ["Zn", "4j", 0, 0.1688, 0.5], ["Ga", "2c", 0.5, 0, 0.5]], "relaxed_in": "r²SCAN", "starting_structure": "a calculated one from the Alexandria database"}, "ground_state": {"method": "r²SCAN", "program": "dft", "energy_above_hull_meV_per_atom": 69, "magnetic_order": "none"}, "notes_on_the_results": {"notes": ["The free electrons' plasma energy is 8.19 eV (8.2 along a, 8.1 along b and 8.3 along c). With the transitions between bands, the lowest plasmon lies at 12.06 eV, where the mean ε₁ rises through zero and ε₂, with the free electrons' part, is 0.36.", "Up to 8 eV, the mean ε₂ of the transitions between bands has a local peak of 16 at 2.6 eV. It is already over 1 at 0.3 eV, the lowest energy that is looked at, so no onset is given. A clear window, in which it stays under 1 just above the plasmon, is looked for only where the plasmon lies under 5 eV.", "Between 0.5 and 5 eV, a small sphere of it in water absorbs with its most prominent peak at 2.40 eV, where its cross-section for each volume is 13 μm² per μm³ and ε is −12 + 13i for the polarisation that absorbs most. By 5 eV that cross-section has risen further, to 98. The sphere's plasmon needs ε₁ near −3.5 and a small ε₂."]}, "run_times": {"this_property": ["r²SCAN single point with independent-particle optics (12 atoms, 320 k-points, 80-point k-mesh for the optics, 132 bands, k·p interpolation between the k-points): 1.9 min on 4 vCPUs (AMD EPYC)."]}}